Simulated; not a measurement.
{"formula": "La3ThN4", "space_group": "Cmmm", "property": "optical response and colour of a metal", "method": {"name": "r²SCAN", "program": "dft", "known_error": "In our tests on 21 metals, its reflectance near 633 nm missed the measured one by 4 percentage points in the median, but by 19 to 28 in copper, TiN and AuAl₂, and in an earlier test by 38 in VN."}, "notes": ["The spectrum is that of independent particles, without local fields or spin–orbit coupling. The free electrons' damping isn't calculated, but taken as 0.1 eV. The transitions between bands are smeared by 0.1 eV, and their lifetimes, which would smooth peaks and dips, are left out.", "A reflectance is a flat surface's at normal incidence, and the colour is that of its mirror reflection in daylight. They and ε are means over polarisations. The film is free-standing and has that mean ε, and the sunlight is AM1.5G. The sphere is far smaller than the wavelength, and a value for a range is a mean over photon energy.", "r²SCAN misplaces the f levels of La, so the transitions from or to them are unreliable.", "The lowest plasmon is taken as the first energy at which ε₁ rises through zero with an ε₂ under 2, or under 5 if that zero is sharp. The strongest peak of energy loss can lie far higher."], "caution": "The crystal's structure or ground state is in some doubt; see the notes after the results.", "structure": {"cell": {"a": 7.452, "b": 10.519, "c": 3.722}, "sites": [["La", "2a", 0, 0, 0], ["La", "4f", 0.25, 0.25, 0.5], ["Th", "2b", 0.5, 0, 0], ["N", "4h", 0.2653, 0, 0.5], ["N", "4i", 0, 0.2596, 0]], "relaxed_in": "r²SCAN", "starting_structure": "a calculated one from the Alexandria database"}, "values": {"unscreened_plasma_energy_of_free_electrons_eV": 3.9, "least_unscreened_plasma_energy_over_polarisations_eV": 3.81, "polarisation_of_plasmon_and_onset": "none, as they are those of the mean ε", "lowest_plasmon_eV": 1.4, "interband_onset_eV": null, "width_of_clear_window_above_plasmon_eV": 0.44, "reflectance_percent": {"450 nm": 20, "550 nm": 20, "633 nm": 17, "650 nm": 16}, "permittivity_at_633_nm": {"ε1": 5.2, "ε2": 1.9}, "interband_ε2": {"0.5 eV": 2.0, "0.75 eV": 0.32, "1 eV": 0.13, "1.25 eV": 0.11, "1.5 eV": 0.14, "2 eV": 1.9, "3 eV": 3.1, "5 eV": 5.6}, "colour_CIELAB": {"L*": 51, "a*": -3, "b*": -2, "C*": 4}, "sunlight_absorbed_by_an_opaque_piece_percent": 64, "daylight_through_a_10_nm_film_percent": 72, "width_of_hyperbolic_range_eV": 0.0, "absorption_of_a_small_sphere_in_water_um2_per_um3": {"400 to 700 nm": 8.5, "700 to 1350 nm": 22}, "mean_interband_ε2_from_800_to_2500_nm": 0.32}, "ground_state": {"method": "r²SCAN", "program": "dft", "energy_above_hull_meV_per_atom": 7, "magnetic_order": "none"}, "notes_on_the_results": {"notes": ["The free electrons' plasma energy is 3.90 eV (3.9 along a, 3.8 along b and 4.0 along c). With the transitions between bands, the lowest plasmon lies at 1.40 eV, where the mean ε₁ rises through zero and ε₂, with the free electrons' part, is 0.66. By axis, the lowest plasmons are: 1.39 eV along a, 1.40 eV along b and 1.41 eV along c.", "Up to 8 eV, the mean ε₂ of the transitions between bands has a local peak of 8.3 at 5.6 eV. It is already over 1 at 0.3 eV, the lowest energy that is looked at, so no onset is given. But it falls under 1 higher up. Counting only energies below 5 eV, it stays there longest from 0.58 eV, and that stretch ends at 1.84 eV. It stays under 1 from the plasmon up to 1.84 eV, which is a clear window of 0.44 eV.", "Between 0.5 and 5 eV, a small sphere of it in water absorbs with its most prominent peak at 1.18 eV, where its cross-section for each volume is 121 μm² per μm³ and ε is −3.4 + 0.98i for the polarisation that absorbs most. The sphere's plasmon needs ε₁ near −3.5 and a small ε₂.", "The remaining notes are on the crystal's structure and ground state.", "The crystal lies 7 meV per atom above another structure of this formula, one built by analogy with a form of La₃UN₄, in space group P2/c."]}, "run_times": {"this_property": ["r²SCAN single point with independent-particle optics (8 atoms, 384 k-points, 192-point k-mesh for the optics, 126 bands, k·p interpolation between the k-points): 2.4 min on 4 vCPUs (Intel Xeon)."]}}